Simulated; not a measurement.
{"formula": "Ba2Ir4Sn3Sb", "space_group": "P-4m2", "property": "plasma frequency and Fermi velocity", "method": {"name": "r²SCAN", "program": "The DFT code and BoltzTraP2 26.3.1", "known_error": "In our tests on 28 metals, its plasma frequencies missed the measured ones by 13% in the median and were mostly too high, most of all in the magnets Fe and FeSn, at 1.7 and 2.6 times the measured."}, "notes": ["BoltzTraP2 interpolated the bands from 228 irreducible k-points. The sums over the Fermi surface are at 300 K, without spin–orbit coupling. The plasma frequency is Drude's, unscreened. All electrons are taken to have one mean free path λ, which isn't calculated. Correlations that make electrons heavier are left out."], "structure": {"cell": {"a": 4.644, "c": 10.777}, "sites": [["Ba", "2g", 0, 0.5, 0.2467], ["Ir", "1a", 0, 0, 0], ["Ir", "1b", 0.5, 0.5, 0], ["Ir", "2g", 0, 0.5, 0.6229], ["Sn", "1c", 0.5, 0.5, 0.5], ["Sn", "2g", 0, 0.5, 0.8741], ["Sb", "1d", 0, 0, 0.5]], "relaxed_in": "r²SCAN", "starting_structure": "a calculated one from the Alexandria database"}, "values": {"plasma_frequency_eV": 3.14, "rms_fermi_velocity_1e5_m_per_s": 4.1, "resistivity_times_mean_free_path_1e-16_ohm_m2": 22.2, "lowest_plasma_frequency_eV": 1.39, "highest_plasma_frequency_eV": 3.71, "resistivity_times_mean_free_path_along_best_axis_1e-16_ohm_m2": 16.0, "resistivity_times_mean_free_path_along_worst_axis_1e-16_ohm_m2": 103}, "ground_state": {"method": "r²SCAN", "program": "dft", "energy_above_hull_meV_per_atom": 59, "magnetic_order": "none"}, "notes_on_the_results": {"notes": ["The plasma frequency is 3.71 eV in the ab plane and 1.39 along c, with a root mean square of 3.14. On their own k-mesh, these sums have 0.52 states per eV and atom at the Fermi level.", "The resistivity times λ is 16.0 × 10⁻¹⁶ Ω m² in the ab plane and 103 along c, with a harmonic mean of 22.2."]}, "run_times": {"this_property": ["r²SCAN single point with band energies (10 atoms, 196 k-points, bands at 40 k-points): 29 s on 4 vCPUs (AMD EPYC).", "r²SCAN single point with band energies, 4 runs (10 atoms, 196 k-points): from 20 s (bands at 98 k-points) to 51 s (bands at 320 k-points) on 16 vCPUs (AMD EPYC), summing to 2.0 min.", "BoltzTraP2, band interpolation and Boltzmann transport, 3 runs (10 atoms, 9 bands): from 3 s (40 irreducible k-points) to 6 s (228 irreducible k-points) on 4 vCPUs (AMD EPYC), summing to 14 s.", "Together these used 35 vCPU-minutes."]}}